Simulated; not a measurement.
{"formula": "In3AlF6", "space_group": "Fmmm", "property": "orbital make-up of the electronic states", "method": {"name": "r²SCAN, with Löwdin's projections of the states", "program": "our DFT code", "known_error": "In our tests on 61 crystals, our DFT code and VASP agreed within 0.05 eV on a centre and 1 point on a share nine times in ten, but another choice of orbitals often changes a share by 10 to 60% of itself, and typically moves a centre by 0.1 eV, or by 0.3 for an early metal's d and 0.7 for a metal's p."}, "notes": ["Our DFT code projects the states on free atoms' orbitals, made orthogonal by Löwdin's method, and our own script averages over energy, so counts and shares are approximate.", "A shell's centre is the mean energy of the middle 80% of its filled states, over all its element's atoms, and its marks are the means around their 10% and 90% points. Its count includes its share of the bonds, so a formally empty shell has one too.", "What a shell has below the lowest energy that is counted, as in the 2s bands of N, O and F, is left out, so its count can be short.", "Energies are from the valence-band top, and states are counted down to −12 eV, or −17 for In 5s. A shell may have gaps between its marks, so its centre is a mean and needn't be a level. Weight in a distant band can pull a mark far out, and the centre too.", "The shares of the highest filled and the lowest empty state are means over any states that are degenerate with them. Those within 0.3 eV can differ, since a flatter band nearby can outweigh that state.", "The rest of the states lies in shells that aren't named, such as most elements' outer s, or in no orbital, as between the atoms.", "These states are calculated without spin–orbit coupling, which would split In 5p.", "The remaining notes are on the crystal's structure and ground state.", "The gap of a halide in r²SCAN is typically 25 to 35% too narrow, by our tests."], "structure": {"cell": {"a": 7.367, "b": 8.866, "c": 10.456}, "sites": [["In", "4a", 0, 0, 0], ["In", "8f", 0.25, 0.25, 0.25], ["Al", "4b", 0, 0, 0.5], ["F", "8h", 0, 0.2957, 0], ["F", "16n", 0.1747, 0, 0.3771]], "relaxed_in": "r²SCAN", "starting_structure": "a calculated one from the Alexandria database"}, "values": {"filled_shells": {"In 5s": {"electrons_per_atom": 1.7, "centre_eV": -2.08, "lower_mark_eV": -5.8, "upper_mark_eV": -0.4}, "In 5p": {"electrons_per_atom": 0.6, "centre_eV": -4.03, "lower_mark_eV": -5.9, "upper_mark_eV": -0.9}, "Al 3p": {"electrons_per_atom": 0.5, "centre_eV": -5.68, "lower_mark_eV": -6.1, "upper_mark_eV": -3.6}, "F 2p": {"electrons_per_atom": 5.6, "centre_eV": -4.56, "lower_mark_eV": -6.2, "upper_mark_eV": -3.0}}, "shares_within_0.3_eV_of_the_valence_band_top_percent": {"In 5s": 74, "F 2p": 22, "In 5p": 3, "the rest": 1}, "shares_within_0.3_eV_of_the_conduction_band_bottom_percent": {"In 5p": 85, "F 2p": 7, "In 5s": 5, "the rest": 3}, "shares_of_the_highest_filled_state_percent": {"In 5s": 76, "F 2p": 23}, "shares_of_the_lowest_empty_state_percent": {"In 5p": 91, "F 2p": 3, "the rest": 5}}, "ground_state": {"method": "r²SCAN", "program": "our DFT code", "energy_above_hull_meV_per_atom": 110, "magnetic_order": "none"}, "run_times": {"this_property": ["Our DFT code, r²SCAN single point with density of states (10 atoms, 5×5×5 k-mesh, 11×11×11 k-mesh for the density of states): 14 s on 16 vCPUs (AMD EPYC)."]}}